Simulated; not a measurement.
{"formula": "C16H17NO4", "space_group": "P2_1", "property": "Bader charges", "method": {"name": "r²SCAN+rVV10, with Bader's analysis of the density", "program": "our DFT code", "known_error": "In our tests on over 100 crystals, our DFT code's and VASP's mean charges of an element differed by 0.01 e in the median, and by about 0.3 e at most, in perchlorates, where our DFT code's match a calculation with all the electrons."}, "notes": ["Sites are numbered by element in the order of the structure's list, and are given only where an element's atoms differ by 0.05 e or more.", "A Bader charge is not an oxidation state: in a salt it's usually smaller, and in an alloy it also counts how the atoms share the space.", "Our own script averages the atoms' charges, and gives any maximum of the density on a bond between two like atoms of a non-metal or metalloid to those atoms.", "The remaining notes are on the crystal's structure and ground state.", "In a crystal of molecules, the gap in r²SCAN+rVV10 was typically 35 to 45% narrower than by G₀W₀ in our tests."], "values": {"mean_charges_e": {"C": 0.26, "H": 0.12, "O": -1.2, "N": -1.29}, "charges_of_unlike_sites_e": {"C1": 0.02, "C2": 0.52, "C3": -0.07, "C4": 0.38, "C5": -0.04, "C6": 0.02, "C7": -0.04, "C8": -0.04, "C9": -0.07, "C10": 0.37, "C11": -0.04, "C12": 1.51, "C13": -0.03, "C14": 0.01, "C15": 1.65, "C16": -0.03, "H1": 0.06, "H2": 0.03, "H3": 0.03, "H4": 0.05, "H5": 0.08, "H6": 0.06, "H7": 0.03, "H8": 0.08, "H9": 0.64, "H10": 0.5, "H11": 0.06, "H12": 0.08, "H13": 0.05, "H14": 0.07, "H15": 0.05, "H16": 0.06, "H17": 0.06, "O1": -1.2, "O2": -1.12, "O3": -1.23, "O4": -1.26}, "mean_basin_volumes_Å3": {"C": 9.3, "H": 6.0, "O": 15.8, "N": 12.9}}, "structure": {"cell": {"a": 6.676, "b": 8.521, "c": 11.991, "beta": 91.22}, "sites": [["C", "2a", -0.0075, 0, 0.1609], ["C", "2a", 0.0161, 0.9496, 0.8761], ["C", "2a", 0.0818, 0.0776, 0.2629], ["C", "2a", 0.1239, 0.8743, 0.9744], ["C", "2a", 0.1055, 0.4782, 0.4656], ["C", "2a", 0.157, 0.9757, 0.0772], ["C", "2a", 0.1598, 0.5715, 0.3761], ["C", "2a", 0.2476, 0.3845, 0.52], ["C", "2a", 0.2785, 0.0912, 0.2835], ["C", "2a", 0.3469, 0.906, 0.1309], ["C", "2a", 0.357, 0.5699, 0.3391], ["C", "2a", 0.4335, 0.6812, 0.2539], ["C", "2a", 0.4442, 0.3824, 0.4833], ["C", "2a", 0.4392, 0.0274, 0.2096], ["C", "2a", 0.4623, 0.8617, 0.0263], ["C", "2a", 0.4981, 0.4736, 0.3932], ["H", "2a", -0.047, 0.4817, 0.4951], ["H", "2a", -0.0221, 0.1258, 0.3225], ["H", "2a", 0.0462, 0.8814, 0.8007], ["H", "2a", 0.0836, 0.3904, 0.8179], ["H", "2a", 0.0512, 0.7632, 0.9943], ["H", "2a", 0.0489, 0.6474, 0.3368], ["H", "2a", 0.127, 0.5731, 0.8752], ["H", "2a", 0.1445, 0.443, 0.1094], ["H", "2a", 0.197, 0.1254, 0.8301], ["H", "2a", 0.1537, 0.721, 0.1862], ["H", "2a", 0.2033, 0.0915, 0.0472], ["H", "2a", 0.2081, 0.3145, 0.5917], ["H", "2a", 0.3296, 0.1513, 0.3585], ["H", "2a", 0.3492, 0.9745, 0.6357], ["H", "2a", 0.4385, 0.4768, 0.7405], ["H", "2a", 0.4448, 0.809, 0.4748], ["H", "2a", 0.4956, 0.6225, 0.8394], ["O", "2a", 0.0646, 0.1101, 0.862], ["O", "2a", 0.3302, 0.8389, 0.941], ["O", "2a", 0.3603, 0.3449, 0.9852], ["O", "2a", 0.3836, 0.2047, 0.752], ["N", "2a", 0.2982, 0.761, 0.1912]], "relaxed_in": "r²SCAN+rVV10", "starting_structure": "a measured one from the Crystallography Open Database"}, "ground_state": {"method": "r²SCAN+rVV10", "program": "our DFT code", "energy_above_hull_meV_per_atom": 190, "magnetic_order": "none"}, "notes_on_the_results": {"notes": ["The basins leave out 4% of the cell, where the density is under 0.001 electrons per bohr³.", "The remaining notes are on the crystal's structure and ground state.", "Its volume ends 8% smaller than in the measured structure from which it began. The calculation leaves out thermal and zero-point expansion."]}, "run_times": {"this_property": ["Our DFT code, r²SCAN+rVV10 single point with Bader charges (76 atoms, 72 k-points): 90 s on 16 vCPUs (Intel Xeon)."]}}